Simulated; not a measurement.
{"series": "Selective deposition: HfI₄ [hafnium tetraiodide], with no inhibitor, on two surfaces. The first is bare Cu(111), and the second is each member in turn", "what_changes": "the second surface", "about": "These values are gathered from the members' own records, and the series may have further members that aren't given here. A pair of members is compared in the methods that have both. The methods disagree on it if two put it in opposite orders, each by more than any stated margin, and it's otherwise too close to tell if one is within that margin. Signs are counted likewise. A percentage is null where the mean size is within the margin. Agreement between methods doesn't show that they're right.", "quantities": [{"quantity": "log₁₀ of the precursor's uptake on the first surface over that on the second, at 250 °C", "methods_and_checks": ["Plane-wave PAW DFT, on periodic slabs. Learned potentials quenched any glass and proposed the poses and paths, and r²SCAN+rVV10 refined the lowest, so it gives the structures, bond lengths and charges. The other functionals' energies are single points on those structures, with hybrids only where the slab has a gap. A lower pose or path may exist, and only a few sorts of first reaction were searched. Rates are by transition-state theory, with the precursor at 10 Pa, and some vibrations only estimated. They can't exceed the collisions, so methods that reach that limit agree whatever their barriers. The precursor's uptake is how often an empty site gains it for at least a second. Where the bound molecule stays that long, every collision is assumed to count, less any that a calculated saddle before that state turns back. Otherwise it's the collisions times the chance of its likeliest reaction that leaves its central atom there. It has a range where a product can fall back or carry that atom off, or where the whole molecule, if it ignored its neighbours, would fill most sites but leaves within a second, as the further step that uses that state up takes a second or no time. Where r²SCAN+rVV10 has a by-product leave within that second, its calculated exit is the further step, and gives no range. A method that gives a member such a range has no value for it, so the tallies leave it out, and can overstate the agreement. An H that splits off on a metal is assumed not to return. rev-vdW-DF2 and optB88-vdW are close kin, so their agreement shows little. A star marks what is bound to the surface, and ·H a molecule or ligand that has taken up a hydrogen. This method's transition states missed our check against measurements: r²SCAN+rVV10 put 18 of 19, mostly of small molecules on silicon and metals, lower against the gas than experiments do, and was off by 0.38 eV on average (76% of their mean size, or 3.7 decades in a rate at 250 °C), and rev-vdW-DF2 by 0.30 eV (59%). A second check judged r²SCAN+rVV10's mean errors by pass marks that we fixed beforehand. Its measurements are mostly of small molecules, and its desorptions mostly of weakly bound ones, near 200 K. The 55 free-energy barriers to desorption from metals were 22% off, mostly too high, which passes, but is no better than guessing one value for all (rev-vdW-DF2 was 30% off, mostly too low, and misses). Without Au and Ag r²SCAN+rVV10's error is 32%, which would miss. The 31 on bare oxides and graphite were 18% off, which passes (rev-vdW-DF2 was 29% off, and misses). The 20 prefactors of desorption were 1.5 decades off, mostly too high, which only just passes, but is no better than guessing one value for all. The 16 free-energy barriers to a first reaction on metals were 26% off, mostly too low, which misses (rev-vdW-DF2 was 26% off, mostly too low, and misses). The 14 free-energy barriers to a layer's decomposition on metals were 51% off, mostly too high, which misses, and is no better than guessing one value for all (rev-vdW-DF2 was 50% off, and misses). The worst was four times too high, in a perfect layer that left its fragments no free site, and 3 more layers gave no value. The 10 chances that a precursor reacts at a collision were 4.2 decades off, too high in 8, which misses, and is no better than guessing one value for all (rev-vdW-DF2 was 4.0 decades off, too high in 8, and misses). About half of those references are our estimates from the dose that saturates a face, whereas the calculation is for its best site. The 12 chances that H₂ or CH₄ reacts at a collision with a metal were 1.6 decades off, too high in 12, which passes (rev-vdW-DF2 was 1.0 decades off, too high in 10, and passes). The 43 full layers' densities were 27% off, which misses. On metals the outcome was right for 42 of 43 molecules that react on heating, and 18 of 27 that leave whole, which misses. Another 5 of its slowest cases hadn't ended. No rate was checked for a precursor of Mo, Ru or Hf, on a native oxide, or for any precursor on a layer. Such calculations failed our test of whether they predict a measured selectivity. A kinetic rule, which we fixed beforehand, turned their energies into a call of growth on one surface, on the other, or with no selectivity. It was right for 22 of 50 published cases (44%), where always saying “no selectivity” is right for 25. Of the 25 selective cases it got 6 and had 3 backwards, and it called 9 of the other 25 selective. Where all the functionals agreed it was right for 19 of 38. On 24 further cases it got 11, as does that same guess. This tests the slabs, the energies and that rule together, and says nothing of any one energy's accuracy. The simpler comparisons of rates that are given here weren't tested themselves, and neither they nor the methods' agreement should be read as a forecast of whether or where a film grows. Each surface is one small, ideal patch, which is taken to stay as it is. A rate is that of the most reactive site that was found, however scarce, so a face with few such sites can seem as reactive as one with many. Steps, grain boundaries, dirt, later reactions, the precursor's decomposition in the gas and the growth of nuclei are left out, so a ratio of first steps' rates isn't a film's selectivity."], "members": [{"member": "amorphous Al₂O₃ with 7.2 OH per nm²", "note": "By r²SCAN+rVV10, on Cu(111) the precursor binds by 2.8 eV and stays, and is assumed to be taken up at every collision, which is an upper limit, as any barrier on its way in is left out. On Al₂O₃ the precursor binds by 2.4 eV and stays, and is assumed to be taken up at every collision, which is an upper limit, as any barrier on its way in is left out. Its calculated uptake is within tenfold on the two by all 3 methods. It's over 1 s⁻¹ on both by all 3 methods. Its binding on Al₂O₃ has these doubts. One of the face's protons moved to, or well towards, another atom under the bound molecule. The binding includes that, and no barrier to it was searched for.", "r²SCAN+rVV10": 0.0, "rev-vdW-DF2": 0.0, "optB88-vdW": 0.0}, {"member": "amorphous HfO₂ with 6.7 OH per nm²", "note": "By r²SCAN+rVV10, on Cu(111) the precursor binds by 2.8 eV and stays, and is assumed to be taken up at every collision, which is an upper limit, as any barrier on its way in is left out. On HfO₂ the precursor binds by 2.9 eV and stays, and is assumed to be taken up at every collision, which is an upper limit, as any barrier on its way in is left out. Its calculated uptake is within tenfold on the two by all 3 methods. It's over 1 s⁻¹ on both by all 3 methods.", "r²SCAN+rVV10": 0.0, "rev-vdW-DF2": 0.0, "optB88-vdW": 0.0}, {"member": "amorphous SiO₂ with 4.1 OH per nm²", "note": "By r²SCAN+rVV10, on Cu(111) the precursor binds by 2.8 eV and stays, and is assumed to be taken up at every collision, which is an upper limit, as any barrier on its way in is left out. On SiO₂ the precursor is taken up by reacting (O–H* + HfI₄ → O–HfI₃* + HI), at about 10^4 s⁻¹. Its calculated uptake is within tenfold on the two by all 3 methods. It's over 1 s⁻¹ on both by all 3 methods.", "r²SCAN+rVV10": 0.0, "rev-vdW-DF2": 0.0, "optB88-vdW": 0.0}, {"member": "amorphous TiO₂ with 4.1 OH per nm²", "note": "By r²SCAN+rVV10, on Cu(111) the precursor binds by 2.8 eV and stays, and is assumed to be taken up at every collision, which is an upper limit, as any barrier on its way in is left out. On TiO₂ the precursor binds by 2.3 eV and stays, and is assumed to be taken up at every collision, which is an upper limit, as any barrier on its way in is left out. Its calculated uptake is within tenfold on the two by all 3 methods. It's over 1 s⁻¹ on both by all 3 methods.", "r²SCAN+rVV10": 0.0, "rev-vdW-DF2": 0.0, "optB88-vdW": 0.0}, {"member": "hydroxylated monoclinic ZrO₂(-111), with 4.5 bridging OH per nm²", "note": "By r²SCAN+rVV10, on Cu(111) the precursor binds by 2.8 eV and stays, and is assumed to be taken up at every collision, which is an upper limit, as any barrier on its way in is left out. On ZrO₂ the precursor binds by 3.3 eV and stays, and is assumed to be taken up at every collision, which is an upper limit, as any barrier on its way in is left out. On ZrO₂ the face has to rearrange to reach its bound state. Its calculated uptake is within tenfold on the two by all 3 methods. It's over 1 s⁻¹ on both by all 3 methods. Its binding on ZrO₂ has these doubts. The face has rearranged under the bound molecule, in that 1 of its Zr–O bonds parted. The binding includes that, and no barrier to it was searched for.", "r²SCAN+rVV10": 0.0, "rev-vdW-DF2": 0.0, "optB88-vdW": 0.0}, {"member": "methylated amorphous SiO₂ (a model of SiOCH), with 2.8 Si–CH₃ and 1.4 OH per nm²", "note": "By r²SCAN+rVV10, on Cu(111) the precursor binds by 2.8 eV and stays, and is assumed to be taken up at every collision, which is an upper limit, as any barrier on its way in is left out. On SiOCH the precursor is taken up by reacting (O–H* + HfI₄ → O–HfI₃* + HI), at about 10^3 s⁻¹. Its calculated uptake is at least tenfold faster on Cu(111) by r²SCAN+rVV10 and rev-vdW-DF2, but within tenfold on the two by optB88-vdW. It's over 1 s⁻¹ on both by all 3 methods.", "r²SCAN+rVV10": 1.3, "rev-vdW-DF2": 1.9, "optB88-vdW": 0.1}]}, {"quantity": "the precursor's binding energy on the first clean surface less that on the second, in eV, which is negative where the first binds it more strongly", "methods_and_checks": ["Plane-wave PAW DFT, on periodic slabs. Learned potentials quenched any glass and proposed the poses and paths, and r²SCAN+rVV10 refined the lowest, so it gives the structures, bond lengths and charges. The other functionals' energies are single points on those structures, with hybrids only where the slab has a gap. A lower pose or path may exist, and only a few sorts of first reaction were searched. This method's transition states missed our check against measurements: r²SCAN+rVV10 put 18 of 19, mostly of small molecules on silicon and metals, lower against the gas than experiments do, and was off by 0.38 eV on average (76% of their mean size, or 3.7 decades in a rate at 250 °C), and rev-vdW-DF2 by 0.30 eV (59%). A second check judged r²SCAN+rVV10's mean errors by pass marks that we fixed beforehand. Its measurements are mostly of small molecules, and its desorptions mostly of weakly bound ones, near 200 K. The 55 free-energy barriers to desorption from metals were 22% off, mostly too high, which passes, but is no better than guessing one value for all (rev-vdW-DF2 was 30% off, mostly too low, and misses). Without Au and Ag r²SCAN+rVV10's error is 32%, which would miss. The 31 on bare oxides and graphite were 18% off, which passes (rev-vdW-DF2 was 29% off, and misses). The 20 prefactors of desorption were 1.5 decades off, mostly too high, which only just passes, but is no better than guessing one value for all. The 16 free-energy barriers to a first reaction on metals were 26% off, mostly too low, which misses (rev-vdW-DF2 was 26% off, mostly too low, and misses). The 14 free-energy barriers to a layer's decomposition on metals were 51% off, mostly too high, which misses, and is no better than guessing one value for all (rev-vdW-DF2 was 50% off, and misses). The worst was four times too high, in a perfect layer that left its fragments no free site, and 3 more layers gave no value. The 10 chances that a precursor reacts at a collision were 4.2 decades off, too high in 8, which misses, and is no better than guessing one value for all (rev-vdW-DF2 was 4.0 decades off, too high in 8, and misses). About half of those references are our estimates from the dose that saturates a face, whereas the calculation is for its best site. The 12 chances that H₂ or CH₄ reacts at a collision with a metal were 1.6 decades off, too high in 12, which passes (rev-vdW-DF2 was 1.0 decades off, too high in 10, and passes). The 43 full layers' densities were 27% off, which misses. On metals the outcome was right for 42 of 43 molecules that react on heating, and 18 of 27 that leave whole, which misses. Another 5 of its slowest cases hadn't ended. No rate was checked for a precursor of Mo, Ru or Hf, on a native oxide, or for any precursor on a layer. These are calculated steps on ideal slabs, and no forecast of whether or where a film grows, even where the methods agree. A rule that we built on such steps called 22 of 50 published cases of selective deposition rightly (44%), where always saying “no selectivity” gets 25."], "members": [{"member": "amorphous Al₂O₃ with 7.2 OH per nm²", "note": "Its binding on Al₂O₃ has these doubts. One of the face's protons moved to, or well towards, another atom under the bound molecule. The binding includes that, and no barrier to it was searched for.", "r²SCAN+rVV10": -0.44, "rev-vdW-DF2": -0.17, "optB88-vdW": 0.09}, {"member": "amorphous HfO₂ with 6.7 OH per nm²", "r²SCAN+rVV10": 0.1, "rev-vdW-DF2": 0.26, "optB88-vdW": 0.56}, {"member": "amorphous SiO₂ with 4.1 OH per nm²", "r²SCAN+rVV10": -1.48, "rev-vdW-DF2": -1.04, "optB88-vdW": -0.75}, {"member": "amorphous TiO₂ with 4.1 OH per nm²", "r²SCAN+rVV10": -0.58, "rev-vdW-DF2": -0.3, "optB88-vdW": 0.0}, {"member": "hydroxylated monoclinic ZrO₂(-111), with 4.5 bridging OH per nm²", "note": "Its binding on ZrO₂ has these doubts. The face has rearranged under the bound molecule, in that 1 of its Zr–O bonds parted. The binding includes that, and no barrier to it was searched for.", "r²SCAN+rVV10": 0.46, "rev-vdW-DF2": 0.62, "optB88-vdW": 0.86}, {"member": "methylated amorphous SiO₂ (a model of SiOCH), with 2.8 Si–CH₃ and 1.4 OH per nm²", "r²SCAN+rVV10": -1.91, "rev-vdW-DF2": -1.4, "optB88-vdW": -1.09}]}]}